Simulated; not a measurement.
{"formula": "B", "space_group": "R-3m", "property": "dielectric response", "method": {"name": "r²SCAN perturbation theory, at 0 K", "program": "dft", "known_error": "In our tests against measurements, in r²SCAN, electronic permittivities of main-group and closed-shell compounds were typically 4% too high (65 crystals), and static ones under 20 were 4% off (85, mostly measured at room temperature)."}, "notes": ["The indices and the reflectance, at normal incidence, hold well below the gap and above the vibrations, and the polarisability is by Clausius and Mossotti's relation. A single permittivity is a mean over directions, and the single index and the reflectance follow from the mean electronic permittivity. The principal indices are listed lowest first, and the birefringence is their spread.", "Tensors have x along a and y in the plane of a and b, and a Born tensor is that of the atom at its site's listed position, with a row for each direction of the field. An element's sites are numbered in the structure's order.", "The listed frequencies are harmonic, at Γ and transverse, with each degenerate set given once. Stability away from Γ wasn't calculated.", "The remaining notes are on the crystal's structure and ground state.", "The gap in r²SCAN is typically 20 to 30% too narrow, by our tests."], "caution": "The crystal's structure or ground state is in some doubt; see the notes after the results.", "structure": {"cell": {"a": 4.899, "c": 12.514}, "sites": [["B", "18h", 0.1185, 0.8815, 0.3914], ["B", "18h", 0.1371, 0.8629, 0.1424]], "relaxed_in": "r²SCAN", "starting_structure": "a measured one from the Crystallography Open Database"}, "values": {"static_permittivity": 9.18, "electronic_permittivity": 9.02, "ionic_permittivity": 0.16, "refractive_index": 3.0, "principal_refractive_indices": [2.711, 3.139, 3.139], "birefringence": 0.428, "reflectance_below_the_gap": 0.25, "electronic_polarisability_Å3_per_formula_unit": 1.26, "static_permittivity_tensor": [[10.1, 0, 0], [0, 10.1, 0], [0, 0, 7.39]], "electronic_permittivity_tensor": [[9.85, 0, 0], [0, 9.85, 0], [0, 0, 7.35]], "born_charges_e": [{"site": "B1", "mean": -0.17, "tensor": [[-0.26, -0.04, -0.01], [-0.04, -0.31, 0.01], [-0.28, 0.16, 0.05]]}, {"site": "B2", "mean": 0.17, "tensor": [[0.52, -0.4, 0.04], [-0.4, 0.05, -0.02], [-0.05, 0.03, -0.05]]}], "infrared_active_frequencies_cm-1": [562, 609, 716, 804, 810, 816, 826, 947], "permittivity_that_each_adds": [0.0, 0.0, 0.1, 0.01, 0.0, 0.03, 0.0, 0.01], "other_optical_frequencies_cm-1": [487, 513, 536, 592, 709, 723, 736, 792, 808, 808, 890, 936, 1138, 1190], "highest_polar_longitudinal_frequency_cm-1": 949}, "measured": ["The measured highest Raman-active phonon that isn't an LO mode is 1185 cm⁻¹, at room temperature, by Raman spectroscopy, on a single crystal (Parakhonskiy, thesis, 2012).", "A measured frequency includes anharmonicity, which a harmonic one leaves out, and a mode that the measurement doesn't see can lie higher.", "Measured on B (beta-rhombohedral, R-3m): electronic permittivity 8.4 (polycrystal, short-wavelength side of the 21 um absorption band).", "Measured on B (phase not stated): refractive index 3.4.", "Measured on B (phase not stated): refractive index 3.2 (at 1000 nm).", "Measured on B (β-rhombohedral, R-3m): static permittivity 10.6.", "Measured on B (β-rhombohedral, R-3m): static permittivity 11.55 (DC).", "Measured on B (β-B, R-3m): static permittivity 13 (at 0.5 MHz)."], "ground_state": {"method": "r²SCAN", "program": "dft", "energy_above_hull_meV_per_atom": 0, "magnetic_order": "none"}, "notes_on_the_results": {"notes": ["Of the 0.16 that the ions add to the mean permittivity, 0.10 comes from the vibration at 716 cm⁻¹ (kinetic energy 100% B) and 0.03 from that at 816 cm⁻¹ (100% B). The polar vibrations' mean frequency, weighted by what each adds and taken over inverse squares, is 754 cm⁻¹.", "The structure's symmetry forbids piezoelectricity.", "The remaining notes are on the crystal's structure and ground state.", "Learned potentials relaxed some other structures of this formula and put them higher, and DFT didn't calculate them, so one may still be lower."]}, "run_times": {"this_property": ["r²SCAN DFPT Γ-point phonons, permittivity and Born charges with their ground state (12 atoms, 6×6×6 k-mesh, 6×6×6 k-mesh for the field's response in a reduced basis): 89 s on 16 vCPUs (Intel Xeon)."]}}